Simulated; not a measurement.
{"formula": "Tl3Co(NO2)6", "space_group": "Fm-3", "property": "spin–orbit splittings at the band edges", "method": {"name": "r²SCAN with spin–orbit coupling", "program": "dft", "known_error": "In our tests on 11 semiconductors with no atom heavier than tellurium, r²SCAN's split-off energies were typically 5% under the measured ones (in Carrier and Wei, arXiv:cond-mat/0403409), while its gaps are usually too narrow, and its spin splittings have had only one test against measurement (Sakano et al., arXiv:1205.3005)."}, "notes": ["The bands, and so the gap, were made self-consistent with spin–orbit coupling, with no atom moved.", "The crystal has an inversion, which with time reversal keeps every level twofold, so no band's spins are split.", "The remaining notes are on the crystal's structure and ground state.", "In a compound of low-spin Fe, Co or Ni without moments, the gap in r²SCAN+U can be too wide as well as too narrow.", "With spin–orbit coupling a gap in r²SCAN+U is usually too narrow, so it needn't be nearer the real one than the gap without."], "structure": {"cell": {"a": 10.713}, "sites": [["Tl", "4a", 0, 0, 0], ["Tl", "8c", 0.25, 0.25, 0.25], ["Co", "4b", 0.5, 0.5, 0.5], ["N", "24e", 0.3184, 0, 0], ["O", "48h", 0, 0.0999, 0.2607]], "relaxed_in": "r²SCAN+U (U = 2.3 eV on Co)", "starting_structure": "a calculated one from the Materials Cloud three-dimensional crystals database, as copied in the data set Massive Atomic Diversity"}, "values": {"r²SCAN_gap_without_the_coupling_eV": 1.89, "r²SCAN_gap_with_the_coupling_eV": 1.66, "valence_top_at": "L", "conduction_bottom_at": "Γ", "valence_spin_splitting_meV": 0, "valence_spin_splitting_coefficient_α_eV_Å": 0, "conduction_spin_splitting_meV": 0, "conduction_spin_splitting_coefficient_α_eV_Å": 0}, "ground_state": {"method": "r²SCAN+U", "program": "dft", "energy_above_hull_meV_per_atom": 97, "magnetic_order": "none"}, "notes_on_the_results": {"notes": ["Without the coupling, the conduction edge at Γ is a threefold level. With it, the second pair of levels there lies 274 meV higher than the first, and the third 274 meV higher. The closest fit to one threefold level has a split-off energy of 274 meV. That doesn't count as a value, since without the coupling another level lies 502 meV higher, and the coupling here may be strong enough to mingle the two.", "Without the coupling, the valence edge isn't a threefold level that lies clear of the other bands, so it gets no split-off energy."]}, "run_times": {"this_property": ["r²SCAN single point, 2 runs (22 atoms): 7 s (3×3×3 k-mesh) and 11 s (5×5×5 k-mesh) on 4 vCPUs (AMD EPYC).", "r²SCAN single point with band energies, 4 runs (22 atoms, 3×3×3 k-mesh): from 11 s (bands at 8 k-points) to 20 s (bands at 30 k-points) on 4 vCPUs (AMD EPYC), summing to 62 s.", "r²SCAN+SOC single point with band energies (22 atoms, 3×3×3 k-mesh, with a search for the band edges): 2.4 min on 16 vCPUs (AMD EPYC).", "Together these used 43 vCPU-minutes."]}}